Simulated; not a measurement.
{"formula": "RbZn4(BO3)3", "space_group": "P2/c", "property": "point defect", "of": {"defect": "O vacancy", "site": ["O", "4g", 0.0436, 0.2525, 0.8914]}, "method": {"name": "r²SCAN supercell at one k-point, searched from several starting structures in PBEsol, corrected for its size, and set against HSE06's band edges", "program": "VASP 6.6.1, with our DFT code for the band edges and the permittivity, and pydefect 0.10.1 for the correction", "known_error": "Seven anion vacancies' levels were 0.6 eV from measured ones on average; formation energies were 0.5 eV off for Schottky and Frenkel pairs, nearly all in halides, and a like calculation of neutral oxygen vacancies was 0.8 eV off."}, "notes": ["Charges from +2 to 0 were calculated, in a supercell of 68 atoms whose images lie 8.5 Å apart. There, at one mean-value k-point, away from Γ, VASP relaxed eight defect structures with PBEsol, and then, with r²SCAN, the best at each charge that the defect held. A relaxation stops, often at its first step in the second functional, once it is predicted to gain under 4 meV more in the first or 8 meV in the second, and that gain is counted. One that runs out of steps may have up to 50 meV left. The size correction (after Kumagai and Oba) uses a static permittivity of 6.7 to 8.2 by axis. Of three sites it is on the one that is lowest at a charge of +2, by 0.34 and 0.43 eV in PBEsol. Its other charges were started only there, and on another site its levels may differ. Of the five sites that O has, only three were calculated.", "The remaining notes are on the crystal's structure and ground state.", "The gap in r²SCAN is typically 20 to 30% too narrow, by our tests."], "caution": "Some of these results are doubtful; see the notes after them.", "structure": {"cell": {"a": 6.854, "b": 5, "c": 12.696, "beta": 92.46}, "sites": [["Rb", "2e", 0, 0.2289, 0.25], ["Zn", "4g", 0.209, 0.3348, 0.5609], ["Zn", "4g", 0.487, 0.1494, 0.1246], ["B", "2f", 0.5, 0.6538, 0.25], ["B", "4g", 0.1897, 0.1531, 0.9535], ["O", "2f", 0.5, 0.3773, 0.25], ["O", "4g", 0.0436, 0.2525, 0.8914], ["O", "4g", 0.2628, 0.1057, 0.4381], ["O", "4g", 0.2737, 0.2956, 0.0378], ["O", "4g", 0.4065, 0.2087, 0.669]], "relaxed_in": "r²SCAN", "starting_structure": "a measured one from the Crystallography Open Database"}, "values": {"host_band_gap_eV": 4.76, "stable_charges": [2, 0], "further_charges_may_be_stable": true, "transition_levels": [{"charges": "+2/0", "above_valence_band_eV": 2.09, "below_conduction_band_eV": 2.67}], "formation_energy_with_fermi_level_at_valence_band_top_eV": {"+2": -2.4, "+1": 0.05, "0": 1.79}, "formation_energy_with_fermi_level_in_mid_gap_eV": 1.79, "growth_for_these_energies": {"favours_the_defect": "most", "chemical_potentials_from_elements_at_0_K_eV": {"O": -3.27}, "in_equilibrium_with": ["elemental Zn", "solid ZnO from the Materials Project"]}, "opposite_growth": {"chemical_potentials_from_elements_at_0_K_eV": {"O": -1.1}, "in_equilibrium_with": ["O₂ gas at 1000 K and 1 bar"], "adds_to_formation_energy_eV": 2.17}, "capture_of_a_carrier": {"charge_before": 1, "captures": "hole", "zero_phonon_line_eV": 2.45, "relaxation_energy_eV": 2.18, "mean_phonon_energy_meV": null, "huang_rhys_factor": null, "classical_barrier_to_nonradiative_capture_eV": null, "emission_peak_if_radiative_eV": null, "emission_width_at_300_K_eV": null}}, "ground_state": {"method": "r²SCAN", "program": "our DFT code", "energy_above_hull_meV_per_atom": 4, "magnetic_order": "none"}, "notes_on_the_results": {"notes": ["Aligned by the mean electrostatic potential, HSE06's valence-band top lies 0.91 eV below r²SCAN's, and its conduction-band bottom 0.41 eV above r²SCAN's, whose gap is 3.44 eV with the supercell's settings. Unless it is said below, a deep level stays put while those edges move, so its depth changes by that edge's shift.", "The level (+2/0) takes more than one electron at once (negative U), and there the charge +1 lies 0.36 eV higher.", "At a charge of +2, its nearest B (at first 1.34 Å away) moves about 0.6 Å outwards. At a charge of 0, its nearest B (at first 1.34 Å away) moves about 0.1 Å inwards.", "These energies put the crystal 4 meV per atom above its competing phases of other formulas, which is within the functional's error, so it is taken as level with them, which narrows the chemical potentials' range or fixes them.", "At a charge of +1 the defect can capture a hole from the valence-band top, which frees 2.45 eV. The atoms then rearrange, by 11.6 amu^½ Å in mass-weighted distance, and give 2.18 eV to phonons, so the emission peaks at 0.27 eV. Of that relaxation, 0.25 eV is the correction for the cell's size, mostly for the ions' polarisation beyond it. The motion and its forces are only those within the cell. An atom moves by 1.5 Å or more, so that distance is too long if a like site lies nearer. By the forces that set off that motion, the phonons' mean energy is 43 meV, and so the Huang–Rhys factor is 50. That makes the band 0.72 eV wide at half its height in the cold, and 0.87 eV at 300 K. The two states' parabolas cross 0.01 eV up, which is the classical barrier to capture without light. Any error in HSE06's gap passes into these energies. This capture is at the level (+2/+1), 2.45 eV above the valence-band top and 2.31 eV below the conduction-band bottom. That isn't among the levels above, since the state at a charge of +1 misses being stable by 0.36 eV where it comes nearest. In that state, with one unpaired electron and 75% of the atoms' spin on one Zn, one B and two O, one O atom nearby moves 1.5 Å, to lie between two empty sites, and then has 1 B at 1.32 Å. One pair of parabolas doesn't describe so long a move, so the phonons' energy, the Huang–Rhys factor and the barrier can't be trusted. By these energies so much of what the capture frees goes to phonons that it would hardly give light, so its peak and width are only for information. The hole is taken from its band's edge, though by this method it first traps itself in this crystal, by 0.70 eV, which would lower the zero-phonon line by as much. In our tests in GaN, this method's emission peaks were 0.15 to 0.9 eV too low.", "No run was made at a negative charge, since the search stops where PBEsol shows no level of the defect's own for more electrons, so such a state isn't ruled out.", "O₂ is taken as no richer than at 1000 K and 1 bar, and all else is at 0 K. With the Fermi level less than 1.20 eV above the valence-band top its energy is below zero, so it would form until it had pushed the Fermi level back.", "Only the nearest neighbours are listed, so longer bonds may be left out. HSE06 often makes so wide a gap too narrow, by a few tenths of an eV or, in the widest, by over 2 eV, so levels may lie further from one edge or both than is given, and one just inside the true gap may be missed. The edges' error also passes into the formation energies of charged states, and of those with a shallow or localised carrier."]}, "run_times": {"this_property": ["Our DFT code, r²SCAN single point (34 atoms, 24 k-points): 45 s on 4 vCPUs (Intel Xeon).", "Our DFT code, HSE06 single point with band energies (34 atoms, 18 k-points, bands at 1 k-point): 2.6 min on 16 vCPUs (Intel Xeon).", "Our DFT code, r²SCAN single point with band energies (34 atoms, 50 k-points, bands at 4 k-points): 18 s on 16 vCPUs (Intel Xeon).", "Our DFT code, r²SCAN DFPT Γ-point phonons, permittivity and Born charges with their ground state (34 atoms, 24 k-points, further k-points of its own for the field's response): 3.3 min on 16 vCPUs (Intel Xeon).", "pydefect, finite-size charge corrections, 10 runs: 2 to 3 s each on 4 vCPUs, summing to 22 s.", "Its runs, timed or not, include those on the perfect crystal, and any on an element, but not those behind its hull of competing phases."]}}